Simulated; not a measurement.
{"step": "Al(CH3CH(CH2)CH3)3* → Al(CH3CH(CH2)CH3)2* + CH3CH(CH2)CH3*", "covered_by": "Me-amd*, 4 in the cell, or 2.0 a nm²", "abbreviations": {"CH3CH(CH2)CH3": "isobutyl, C4H9", "Me-amd": "N,N'-dimethylacetamidinate, C4H9N2"}, "face": "Al₃Sc(111)", "about": "Part of a network of reactions for the thermal atomic layer deposition of Al3Sc on itself. The slab was cut from the crystal at rev-vdW-DF2's lattice (a = 4.094 Å), and is 7.3 Å thick, with its lowest 50% of atoms held and Al and Sc outermost. In rev-vdW-DF2 it had the lowest surface energy of 9 endings of 5 low-index faces that aren't polar, each in its smallest cell, at chemical potentials midway between those of the film's equilibria with its two neighbouring solids. In rev-vdW-DF2's tests of this slab with Cl, CO and an adatom, a finer k-mesh than the energies' moved an energy of adsorption by up to 0.03 eV (2.3%), a wider cell (where the site was the same) by 0.04 eV (2.8%), and more held layers by 0.11 eV (7.6%), where the percentages are of those energies' mean size.", "method": "Plane-wave PAW DFT in our DFT code. rev-vdW-DF2 made the structures and vibrations, from starts that learned potentials proposed, and r²SCAN+rVV10, optB88-vdW and RPBE are single points on those structures. optB88-vdW is close kin to rev-vdW-DF2, so their agreement shows little. RPBE has no dispersion, so it binds large fragments too weakly, to the slab and to each other. A star marks what is adsorbed. Energies are electronic, with no zero-point energy unless they say so. PET-MAD ran with D3 dispersion. The slab is Al84Sc28, with its lowest 56 atoms held, in a cell of 2.03 nm² by 27.5 Å, with a dipole correction. Its k-mesh is 2×2 shifted for structures and 2×2 shifted for energies, which are extrapolated from a Gaussian smearing of 0.2 eV. Each energy had a search for lower electronic states. rev-vdW-DF2's also tested for a magnet, and the other methods have spin only where it found one. In a bond or a structure the slab's atoms are marked (s) and the layer's (l), and z is from the slab's highest atom under the layer alone. Atoms count as bonded within 1.22 times the sum of their covalent radii plus 0.1 Å, and hollows of different stacking aren't told apart. Wavenumbers are with the slab held still, so by the reduced mass the stretch of a bond to one of its atoms is too low, by up to about half where that atom is much the lighter. The layer is held still too, so the stretch of a heavy atom's bond to one of its light atoms can be several times too low. The layer's copies are spectators, and whatever the equation names is added to them. Every structure has that same count, which stay whole on the slab but are arranged anew, and its energy is taken against the layer alone, as its own search arranged it, which needn't be the lowest way. What is added can squeeze the spectators into the rest of a small cell, which can cost more than on a wide face at this coverage. Only a metal atom that is added, bare or in a complex, may bond to spectators, and not if one of its ligands is their like. Any other bond to one counts as another species, and so as another step. Whether such a layer would form, or last at a process's temperature, isn't tested here. Each reactant and product is at its lowest found, in a cell of its own with the whole layer. But Al(CH3CH(CH2)CH3)3* was sought by landing the free molecule, so a lower form may lie behind a barrier. A path may pass through such a form, and the values still count from the given one.", "the_layer_alone_in_rev-vdW-DF2": {"copies_by_their_bonds": {"C to 1 Al and 1 Sc; N to 1 Al and 1 Sc (×2)": 3, "N to 1 Al; N to 1 Sc": 1}}, "search": "The learned potential PET-MAD began 18 scans and 40 guesses with the bonds half made, tried tops in 64 further arrangements of the spectators, and refined the lowest. DFT tried 3 of its lowest paths, and a lower one may exist. Moves between sites, of the spectators too, are taken to be faster than the step.", "known_errors": ["Against 15 barriers of small molecules on Ru, Rh, Ir and NiAl, derived from measurements (three are those of functionals that match molecular beams, one of them RPBE), the mean absolute error was 0.41 eV (46% of the mean size) in rev-vdW-DF2, 0.50 (55%) in r²SCAN+rVV10, 0.35 (39%) in optB88-vdW and 0.16 (18%) in RPBE. On average rev-vdW-DF2 put the 7 from the gas 0.56 eV (77%) too low, the 5 splittings on the surface 0.29 eV (31%) too low and the 3 recombinations 0.28 eV (22%) too high. In rev-vdW-DF2, 29 differences between them of over 0.2 eV (0.87 on average) were 58% off, and 86% had the right sign. So rev-vdW-DF2 missed our pass mark (0.2 eV and 25%, with differences under 50% off and 85% right in sign). RPBE met it. Trends between faces are barely tested. No measured case had a halogen, a precursor or a large ligand, or was on Mo or a silicide.", "In all 26 whole reactions that were checked against tabulated enthalpies (of metal halides, carbonyls and RuO₄), all four methods put the way from the gaseous precursor to the film too far uphill, by a mean 1.6 to 1.9 eV a molecule (47% to 57% of the mean size). Their spread doesn't show this error, and how it's shared among the steps is unknown.", "That check is of clean faces. Among spectators only two values were checked, water's binding among O on Ru and CO's barrier to burning among O on Rh (with 0.44 of a layer, against the measured 0.5), and the mean absolute error was 0.18 eV (20% of the mean size) in rev-vdW-DF2, 0.33 (37%) in r²SCAN+rVV10, 0.18 (21%) in optB88-vdW and 0.27 (30%) in RPBE. These are too few for a pass.", "A lower arrangement may exist. A fragment that is no step's reactant has seldom had such a start.", "Of 161 random states and tops on covered faces, a search twice as long from another seed found one lower by over 0.1 eV for 29 (18%), by 1.12 eV at most, and only a higher one for 25. It found one for 1 of the 2 that had none.", "In 14 random cases with no spin in the narrower cells, VASP's r²SCAN+rVV10 gave the saddles' heights over their two ends within 0.008 eV of this program's on average (1.0% of their mean size), and 0.04 eV at worst."], "outcome": "The top is a saddle that was converged on DFT's forces, with a negative curvature along its mode. DFT relaxations from its two sides gave the structures before and after it. Those could stop at 0.05 eV/Å, so either may be a shelf and no true minimum.", "top_above_the_reactants_eV": {"covered": {"rev-vdW-DF2": 0.48, "r²SCAN+rVV10": 0.48, "optB88-vdW": 0.5, "RPBE": 0.9, "range": "0.42 eV, 71% of their mean size (0.02 eV without RPBE)"}, "clean": {"rev-vdW-DF2": 0.26, "r²SCAN+rVV10": 0.24, "optB88-vdW": 0.3, "RPBE": 0.31}}, "top_above_the_free_molecule_eV": {"covered": {"rev-vdW-DF2": -0.23, "r²SCAN+rVV10": -0.18, "optB88-vdW": -0.54, "RPBE": 2.21, "range": "2.75 eV, 348% of their mean size (0.36 eV without RPBE)", "signs": "differ, but only by RPBE's"}, "clean": {"rev-vdW-DF2": -1.31, "r²SCAN+rVV10": -1.35, "optB88-vdW": -1.39, "RPBE": 0.68}}, "rise_of_the_top_from_the_clean_face_eV": {"rev-vdW-DF2": 1.08, "r²SCAN+rVV10": 1.17, "optB88-vdW": 0.85, "RPBE": 1.53, "range": "0.68 eV, 59% of their mean size (0.32 eV without RPBE)", "signs": "agree"}, "entrance": "PET-MAD pressed the molecule through the layer onto the slab and lifted it off in several ways, and DFT relaxed only the highest point of the lowest one or two, with the height of its centre held and springs that keep its bonds from stretching far, which can raise it. A point whose layer then moved by over 0.8 Å is passed over, so the easiest way in may be lower. It lay 6.0 Å from the slab, and at 0.25 eV against the free molecule in rev-vdW-DF2. It was still 1.1 Å above the layer there, so that energy probably comes from bending the molecule or rearranging the layer, which weren't told apart. It may be a real cost of getting ready to bind, or may be the search's. The layer moved by up to 0.5 Å in that relaxation, so a point further in may lie higher.", "rates": {"about": "By transition-state theory, at kT/h over the highest in free energy of the top and the two sides, with no tunnelling, diffusion or count of equivalent paths. Where two fragments meet, a constant is per site, and is to be multiplied by both coverages. The adsorbate's atoms vibrate harmonically on a rigid slab, with imaginary modes and those under 50 cm⁻¹ raised to that, which understates the entropy of what is loosely bound. They leave out the layer's own vibrations and the entropy of its arrangements. The products apart have no energy here, so no rise to them is counted.", "°C": [200, 300, 400], "forward": {"rev-vdW-DF2_zero_point_change_to_the_top_eV": -0.02, "rev-vdW-DF2_prefactor_over_the_top_at_300_°C_per_s": "9.1e+11", "log10_rate_constant_per_s": {"rev-vdW-DF2": [7.0, 7.9, 8.5], "r²SCAN+rVV10": [7.0, 7.9, 8.5], "optB88-vdW": [6.8, 7.7, 8.3], "RPBE": [2.6, 4.2, 5.3], "range": [4.4, 3.7, 3.2], "range_without_RPBE": [0.2, 0.2, 0.2]}}, "from_the_gas": {"about": "Of an ideal gas that is trapped at every collision, and then either leaves or takes this step, on 15 sites a nm². It assumes a free way to where the path begins, which may be a ready hole in the layer, so the real chance may be orders of magnitude lower.", "collisions_per_site_and_s_at_10_Pa": [5700.0, 5200.0, 4800.0], "log10_chance_per_collision_if_the_way_in_is_free": {"rev-vdW-DF2": [-5.7, -6.0, -6.1], "r²SCAN+rVV10": [-6.2, -6.4, -6.5], "optB88-vdW": [-2.4, -3.3, -3.8], "RPBE": [-31.7, -27.4, -24.4], "range": [29.3, 24.1, 20.6], "range_without_RPBE": [3.8, 3.1, 2.7]}}}, "in_rev-vdW-DF2": {"apart": {"Al(CH3CH(CH2)CH3)3*": "Al to 2 Al and 1 Sc; C to 1 Sc"}, "along_the_path": {"before": {"eV_against_the_top_on_the_structures_mesh": -0.42, "parting_Al1–C2_Å": 2.04, "bonded": "Al to 2 Al and 1 Sc; H to 1 Sc"}, "top": {"eV_against_the_top_on_the_structures_mesh": 0.0, "parting_Al1–C2_Å": 2.56, "bonded": "Al to 2 Al and 1 Sc; C to 1 Al"}, "after": {"eV_against_the_top_on_the_structures_mesh": -0.59, "parting_Al1–C2_Å": 4.23, "bonded": "Al to 2 Al and 1 Sc; C to 1 Al and 1 Sc; C to 1 Sc; H to 1 Sc"}}, "at_the_top": {"bonds_to_the_slab_Å": {"Al1–Al(s)": [2.66, 2.91], "Al1–Sc(s)": [2.92], "C2–Al(s)": [2.15]}, "own_bonds_Å": {"C2–C5": 1.55, "C5–C7": 1.53, "C5–C11": 1.53, "Al1–C15": 2.01, "C15–C18": 1.53, "C18–C20": 1.54, "C18–C24": 1.52, "Al1–C28": 2.02, "C28–C31": 1.54, "C31–C33": 1.53, "C31–C37": 1.53}, "bader_charge_e": -1.05, "bader_charges_e": {"Al1": 1.34, "C2": -0.66, "C5": 0.09, "C7": 0.02, "C11": 0.01, "C15": -0.63, "C18": 0.09, "C20": 0.02, "C24": -0.0, "C28": -0.68, "C31": 0.09, "C33": 0.01, "C37": 0.02}, "work_function_eV": {"the_layer_alone": 3.23, "with_it": 2.88}, "wavenumbers_cm-1": "46i 58 59 66 74 79 85 96 99 104 110 128 133 154 163 183 189 219 223 238 250 254 269 288 294 328 343 378 383 390 398 410 423 495 569 591 617 619 655 799 802 824 889 900 908 931 932 933 935 941 944 1000 1007 1020 1035 1047 1058 1142 1146 1148 1149 1153 1170 1196 1212 1225 1256 1293 1294 1296 1304 1314 1334 1336 1338 1342 1354 1354 1367 1372 1388 1411 1425 1428 1430 1430 1434 1439 1440 1445 1446 1447 1452 2725 2737 2757 2860 2869 2879 2885 2903 2907 2910 2914 2915 2923 2930 2932 2951 2965 2966 2969 2974 2982 2990 2990 2997 3004 3031 3054", "to_the_nearest_spectators_Å": ["H16–H(l) 2.17", "H27–C(l) 2.29", "H38–H(l) 2.30"], "structure_Å": "Al1 0.00 0.00 2.05; C2 -1.17 -2.27 2.26; H3 -0.19 -2.77 2.19; H4 -1.07 -1.54 3.11; C5 -2.19 -3.29 2.80; H6 -2.59 -3.91 1.96; C7 -1.56 -4.26 3.81; H8 -0.72 -4.80 3.35; H9 -1.18 -3.71 4.69; H10 -2.29 -5.00 4.16; C11 -3.40 -2.57 3.40; H12 -4.16 -3.28 3.77; H13 -3.07 -1.94 4.25; H14 -3.87 -1.91 2.65; C15 1.34 -0.23 3.54; H16 2.19 0.41 3.24; H17 0.88 0.27 4.41; C18 1.88 -1.58 4.00; H19 1.03 -2.24 4.26; C20 2.76 -1.43 5.25; H21 3.64 -0.81 5.03; H22 2.20 -0.95 6.07; H23 3.12 -2.41 5.61; C24 2.68 -2.29 2.91; H25 3.55 -1.69 2.59; H26 2.06 -2.49 2.01; H27 3.05 -3.26 3.26; C28 -1.55 1.16 2.63; H29 -1.92 1.93 1.90; H30 -2.42 0.49 2.78; C31 -1.27 1.92 3.95; H32 -1.06 1.18 4.74; C33 -0.06 2.85 3.81; H34 -0.19 3.50 2.94; H35 0.87 2.30 3.67; H36 0.06 3.49 4.71; C37 -2.50 2.72 4.39; H38 -3.37 2.06 4.51; H39 -2.75 3.48 3.63; H40 -2.33 3.24 5.35; Sc(s) -1.14 1.28 -0.31; Al(s) -1.64 -1.61 0.27; Al(s) 1.06 -0.59 -0.31; H(l) 4.26 0.58 2.59; C(l) 4.19 -5.15 2.68; H(l) -5.08 3.26 3.55"}}, "notes": ["In RPBE the reactant lies above the free molecule at this structure, so barriers and rates from that state mean little there."], "run_times": ["a search for a fragment's layers with the learned potential PET-MAD (247 atoms): 7,625 s on 16 vCPUs (AMD EPYC).", "anneals by molecular dynamics, and relaxations with a learned potential, and not DFT (172 atoms): 114 s on one shared H100.", "relaxations with a learned potential, and not DFT (172 atoms): 2 s on one shared H100.", "rev-vdW-DF2 relaxation of a slab in our DFT code, 5 runs (172 atoms): 374 to 790 s each on 16 vCPUs (AMD EPYC).", "rev-vdW-DF2 single point on a slab in our DFT code, with a search for lower electronic states, 3 runs (172 to 212 atoms): 72 to 301 s each on 16 vCPUs (AMD EPYC, Intel Xeon).", "a search for a fragment's poses with the learned potential PET-MAD (152 atoms): 2,147 s on 16 vCPUs (Intel Xeon).", "a search for a step's saddles with the learned potential PET-MAD, 2 runs (152 to 212 atoms): 3,283 to 3,597 s each on 16 vCPUs (Intel Xeon).", "a search for a fragment's poses among spectators with the learned potential PET-MAD (212 atoms): 3,324 s on 16 vCPUs (Intel Xeon).", "rev-vdW-DF2 search for a saddle and its ends in our DFT code, with the learned potential PET-MAD choosing the steps (212 atoms): 2,027 s on 16 vCPUs (AMD EPYC).", "r²SCAN+rVV10 single point on a slab in our DFT code, with a search for lower electronic states, 2 runs (172 to 212 atoms): 201 to 330 s each on 16 vCPUs (AMD EPYC, Intel Xeon).", "optB88-vdW single point on a slab in our DFT code, with a search for lower electronic states, 2 runs (172 to 212 atoms): 57 to 78 s each on 16 vCPUs (AMD EPYC).", "RPBE single point on a slab in our DFT code, with a search for lower electronic states, 2 runs (172 to 212 atoms): 55 to 137 s each on 16 vCPUs (AMD EPYC, Intel Xeon).", "rev-vdW-DF2 force constants of an adsorbate by finite differences in our DFT code, 7 runs (212 atoms): 828 to 3,928 s each on 16 vCPUs (AMD EPYC, Intel Xeon)."]}